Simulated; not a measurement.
{"formula": "CoO2", "space_group": "C2/m", "property": "effective masses", "method": {"name": "r²SCAN+U without spin–orbit coupling or phonons, as the bare bands' conductivity masses, averaged over each edge's carriers at 300 K", "program": "The DFT code and BoltzTraP2 26.3.1"}, "notes": ["A carrier's mass is the harmonic mean over directions.", "The distance to the next band is the least at one k-point, among the states within 0.1 eV of the edge.", "The moments are held in their order, which a real crystal may have lost at 300 K. Another order, even of nearly the same energy, can halve or double a heavy mass.", "Values are capped at 50 mₑ. A heavier mass is only rough, and the interpolation's noise can make it far too light.", "These masses can depend strongly on the U, and with the same U two codes differed by a quarter in one of our tests. Real carriers in such a crystal may hop as small polarons, which are left out.", "Coordinates of k are in the reciprocal axes of the conventional cell.", "The remaining notes are on the crystal's structure and ground state.", "In our tests on oxides, the gap in r²SCAN with a U missed measured ones by 0.5 eV on average, and was about as often too wide as too narrow.", "r²SCAN+U can choose the wrong magnetic order, or give one to a crystal that really has none."], "caution": "Some of these results are doubtful; see the notes after them.", "values": {"electron_mass_mₑ": 9.5, "electron_masses_by_direction_mₑ": {"along b": 3.9, "at 10° from a": 21, "at 10° from the normal to the ab plane": "over 50"}, "electron_density_of_states_mass_mₑ": 15, "effective_density_of_conduction_states_at_300_K_per_cm3": 1.4e+21, "conduction_bottom_at": "near k = (0, 0.43, 0.48)", "distance_to_the_next_conduction_band_of_its_spin_eV": 0.01, "hole_mass_mₑ": 5.3, "hole_masses_by_direction_mₑ": {"along b": 4.6, "at 11° from the normal to the ab plane": 5.1, "at 11° from a": 6.3}, "hole_density_of_states_mass_mₑ": 11, "effective_density_of_valence_states_at_300_K_per_cm3": 8.9e+20, "valence_top_at": "near k = (0.03, 0.38, −0.03)", "distance_to_the_next_valence_band_of_its_spin_eV": 0.08}, "structure": {"cell": {"a": 13.177, "b": 2.846, "c": 9.238, "beta": 133.54}, "sites": [["Co", "4i", 0.1486, 0, 0.4803], ["Co", "4i", 0.3363, 0, 0.182], ["O", "4i", 0.0408, 0, 0.7162], ["O", "4i", 0.2924, 0, 0.9439], ["O", "4i", 0.3402, 0, 0.6413], ["O", "4i", 0.3478, 0, 0.3879]], "relaxed_in": "r²SCAN+U (U = 2.3 eV on Co)", "starting_structure": "a calculated one from the Materials Project"}, "ground_state": {"method": "r²SCAN+U", "program": "dft", "energy_above_hull_meV_per_atom": 159, "magnetic_order": "antiferromagnetic"}, "notes_on_the_results": {"notes": ["Electrons, whose edge lies at a point near k = (0, 0.43, 0.48): 3.91 mₑ along b, 20.6 at 10° from a and 89 at 10° from the normal to the ab plane, with a harmonic mean of 9.51. Their density-of-states mass, with all bands and valleys, is 14.8 mₑ. At the edge's own wavevector, the next band of its spin lies 0.19 eV higher. Among the states within 0.1 eV of the edge, that vertical distance falls to about 0.01 eV.", "HSE06 puts the valence top at zone-boundary point k = (0, 0, 0.5), so the holes' masses may differ from these.", "The gap of these bands, 1.15 eV, is well under HSE06's, 2.11, but HSE06 can overstate the gaps of such compounds, so either may be the nearer.", "The remaining notes are on the crystal's structure and ground state.", "The crystal's relaxation began in space group I4/m with 12 atoms in the primitive cell, and didn't keep that symmetry.", "Another structure of this formula, one from our own calculations in space group Pnnm, lies 30 meV per atom below the crystal."], "on_the_method": {"known_error": "We have no test on magnets or on bands as narrow as its electrons' and holes', whose masses depend strongly on the functional and the U, and whose real carriers often hop as small polarons."}}, "run_times": {"this_property": ["r²SCAN+U single point with band energies, 6 runs (12 atoms, 324 k-points, spin-polarised): from 22 s (bands at 2 k-points) to 82 s (bands at 320 k-points) on 16 vCPUs (Intel Xeon), summing to 5.2 min.", "BoltzTraP2, band interpolation and Boltzmann transport (12 atoms, 10 bands, 567 irreducible k-points): 18 s on 4 vCPUs (Intel Xeon).", "Together these used 84 vCPU-minutes."]}}